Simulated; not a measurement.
{"formula": "Na3Y2ScSe6", "space_group": "C2/m", "property": "spin–orbit splittings at the band edges", "method": {"name": "r²SCAN with spin–orbit coupling", "program": "dft", "known_error": "In our tests on 11 semiconductors with no atom heavier than tellurium, r²SCAN's split-off energies were typically 5% under the measured ones (in Carrier and Wei, arXiv:cond-mat/0403409), while its gaps are usually too narrow, and its spin splittings have had only one test against measurement (Sakano et al., arXiv:1205.3005)."}, "notes": ["The bands, and so the gap, were made self-consistent with spin–orbit coupling, with no atom moved.", "The crystal has an inversion, which with time reversal keeps every level twofold, so no band's spins are split.", "Coordinates of k are in the reciprocal axes of the conventional cell.", "The remaining notes are on the crystal's structure and ground state.", "The gap in r²SCAN+rVV10 is typically 20 to 30% too narrow, by our tests."], "structure": {"cell": {"a": 7.011, "b": 12.146, "c": 7.245, "beta": 108.86}, "sites": [["Na", "2a", 0, 0, 0], ["Na", "4g", 0, 0.3312, 0], ["Y", "4h", 0, 0.1664, 0.5], ["Sc", "2d", 0, 0.5, 0.5], ["Se", "4i", 0.2552, 0, 0.7287], ["Se", "8j", 0.2372, 0.3392, 0.7292]], "relaxed_in": "r²SCAN+rVV10", "starting_structure": "a calculated one from the Alexandria database"}, "values": {"r²SCAN_gap_without_the_coupling_eV": 2.0, "r²SCAN_gap_with_the_coupling_eV": 1.86, "valence_top_at": "Γ", "conduction_bottom_at": "zone-boundary point k = (0, 1, 0)", "valence_split_off_energy_eV": 0.41, "valence_spin_splitting_meV": 0, "valence_spin_splitting_coefficient_α_eV_Å": 0, "conduction_spin_splitting_meV": 0, "conduction_spin_splitting_coefficient_α_eV_Å": 0}, "ground_state": {"method": "r²SCAN+rVV10", "program": "dft", "energy_above_hull_meV_per_atom": 7, "magnetic_order": "none"}, "notes_on_the_results": {"notes": ["Without the coupling, the valence edge at Γ has three levels within 215 meV. With it, the second pair of levels there lies 123 meV lower than the first, and the third 517 meV lower. That fits one threefold level which the crystal field has split, with a split-off energy of 415 meV, though the levels' orbitals weren't examined.", "Without the coupling, the conduction edge isn't a threefold level that lies clear of the other bands, so it gets no split-off energy."]}, "run_times": {"this_property": ["r²SCAN single point, 2 runs (12 atoms): 10 s (36 k-points) and 28 s (135 k-points) on 4 vCPUs (Intel Xeon).", "r²SCAN single point with band energies (12 atoms, 36 k-points, bands at 79 k-points): 8 s on 16 vCPUs (AMD EPYC).", "r²SCAN single point with band energies, 2 runs (12 atoms, 36 k-points): 12 s (bands at 15 k-points) and 25 s (bands at 47 k-points) on 4 vCPUs (Intel Xeon).", "r²SCAN+SOC single point with band energies (12 atoms, 36 k-points, with a search for the band edges over many further k-points): 13 s on 16 vCPUs (AMD EPYC).", "Together these used 11 vCPU-minutes."]}}